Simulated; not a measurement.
{"formula": "ScTaCoRu", "space_group": "P4mm", "property": "orbital make-up of the electronic states", "method": {"name": "r²SCAN, with Löwdin's projections of the states", "program": "our DFT code", "known_error": "In our tests on 61 crystals, our DFT code and VASP agreed within 0.05 eV on a centre and 1 point on a share nine times in ten, but another choice of orbitals often changes a share by 10 to 60% of itself, and typically moves a centre by 0.1 eV, or by 0.3 for an early metal's d and 0.7 for a metal's p."}, "notes": ["Our DFT code projects the states on free atoms' orbitals, made orthogonal by Löwdin's method, and our own script averages over energy, so counts and shares are approximate.", "A shell's centre is the mean energy of the middle 80% of its filled states, over all its element's atoms, and its marks are the means around their 10% and 90% points. Its count includes its share of the bonds, so a formally empty shell has one too.", "Energies are from the Fermi level, and states are counted down to −12 eV, or −17 for Sc 3d and Ta 5d. A shell may have gaps between its marks, so its centre is a mean and needn't be a level. Weight in a distant band can pull a mark far out, and the centre too.", "Densities of states are of both spins, and are converged to about 5%, except beside narrow peaks and in dips. Those at the Fermi level are averaged over about 0.1 eV, so beside a steep edge they take in its tail.", "The rest of the states lies in shells that aren't named, such as most elements' outer s, or in no orbital, as between the atoms. Most metals' empty p shells aren't projected on, so their neighbours' counts and shares take in part of that weight.", "The d shell of Sc is wide enough to take in part of the neighbours' states, so its weight in the filled states and at the Fermi level can be too high.", "These states are calculated without spin–orbit coupling, which would split Ta 5d.", "The remaining notes are on the crystal's structure and ground state.", "r²SCAN puts the magnetic metals Cr, Fe and Co too low in energy beside many of their compounds, so one that has been made can seem unstable, most of all where that element is among its competing phases.", "r²SCAN can give a metal moments that are too large, or that the real one lacks, and can choose the wrong order."], "structure": {"cell": {"a": 3.133, "c": 6.37}, "sites": [["Sc", "1a", 0, 0, 0], ["Ta", "1a", 0, 0, 0.4914], ["Co", "1b", 0.5, 0.5, 0.2635], ["Ru", "1b", 0.5, 0.5, 0.7279]], "relaxed_in": "r²SCAN", "starting_structure": "a calculated one from the Alexandria database"}, "values": {"filled_shells": {"Sc 3d": {"electrons_per_atom": 1.9, "centre_eV": -2.1, "lower_mark_eV": -4.2, "upper_mark_eV": -0.5}, "Ta 5d": {"electrons_per_atom": 3.9, "centre_eV": -3.13, "lower_mark_eV": -4.8, "upper_mark_eV": -0.9}, "Co 3d": {"electrons_per_atom": 7.8, "centre_eV": -2.43, "lower_mark_eV": -3.9, "upper_mark_eV": -1.3}, "Ru 4d": {"electrons_per_atom": 7.4, "centre_eV": -2.83, "lower_mark_eV": -4.5, "upper_mark_eV": -1.4}}, "states_at_the_fermi_level_per_eV_per_atom": 0.5, "mean_states_per_eV_per_atom_in_ranges_from_the_fermi_level": {"−1.5 to 0 eV": 0.7, "−0.3 to 0 eV": 0.52, "0 to 0.3 eV": 0.48, "0 to 1.5 eV": 0.77}, "shares_at_the_fermi_level_percent": {"Ta 5d": 36, "Sc 3d": 19, "Co 3d": 13, "Ru 4d": 12, "the rest": 20}, "states_at_the_fermi_level_per_eV_per_atom_of_its_element": {"Sc 3d": 0.37, "Ta 5d": 0.72, "Co 3d": 0.26, "Ru 4d": 0.24}}, "ground_state": {"method": "r²SCAN", "program": "our DFT code", "energy_above_hull_meV_per_atom": 21, "magnetic_order": "ferromagnetic"}, "notes_on_the_results": {"notes": ["Within 1.5 eV of the Fermi level the density of states, per eV and atom and averaged over about 0.1 eV, is highest (1.73) at the lower end of that range. Within 1.5 eV of the Fermi level it is lowest (0.26) at +0.70 eV."]}, "run_times": {"this_property": ["Our DFT code, r²SCAN single point with density of states (4 atoms, 726 k-points, 4,851-point k-mesh for the density of states, spin-polarised): 79 s on 4 vCPUs (AMD EPYC)."]}}